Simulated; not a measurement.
{"material": "Au₂Bi on Si(001)", "family": "metallic compounds on silicon and germanium", "design": {"semiconductor": "Si", "face": "(001)", "contact": "Au2Bi"}, "name": "Au₂Bi on Si(001)", "semiconductor": "Si", "semiconductor_face": "(001)", "contact": "Au2Bi", "contact_structure": "relaxed from COD 9013900", "contact_space_group": "Fd-3m", "spin": "none, so any magnetic order is left out", "terminating_element": null, "segregated_element": null, "method": "Periodic cells of alternating semiconductor and contact, each with two interfaces and its own orientation of the contact, which takes the strain. The learned potential PET-MAD chose each cell's endings and arrangement. Our DFT code then relaxed all but the semiconductor's middle in r²SCAN (PAW, 480 eV). A barrier joins r²SCAN's Fermi level to the bulk's HSE06 band edges through the electrostatic potential in that middle, with spin–orbit coupling in the valence edge. It and the interface energy are means of the cell's two interfaces. The interface energy is against the bulk semiconductor and the strained contact, whose strain energy is the learned potential's, at the chemical potentials given, which are in the middle of any range that is left free, and against the pure element for any added atoms. That with no reservoir has each cell at the potentials that favour it least, of those that the two crystals allow. A relaxation has settled once its forces are under 0.12 eV/Å and the next step promises under 0.03 eV, or once they are under 0.35 eV/Å and two steps have gained under 0.03 eV.", "check_against_measurements": {"summary": "This method failed its comparison with measurements on such contacts. Against published barriers of 12 compound contacts on Si and Ge, half of them sputtered nitrides and most with one reading, it was 0.30 eV off (root mean square). The difference between two contacts was 0.36 eV off, which is worse than the 0.26 eV of predicting none, and had the right sign in only 7 of 18 pairs that differ by 0.2 eV or more. Three of the nitrides, including the worst miss, had an amorphous layer at the interface, which the calculation lacks, but it fails without them too. SiGe and interface energies are unchecked. So these values are this method's, and aren't known to be a real contact's.", "properties": {}}, "notes": ["every interface is clean and at 0 K; the search lets the outer 3 to 4 Å of each crystal mix, which for a reactive metal can take up most or all of the contact, as that may be only 11 Å thick", "the search is short and can miss the lowest arrangement, and the barriers have no image lowering or band bending", "the k-mesh is shifted to leave out the zone's centre, so states at a band's very edge aren't sampled; a negative barrier means that the Fermi level lies in the band, and its size is rough", "VASP supplied the band edges' small steps from the k-mesh to the true extrema, and the spin–orbit shift"], "electron_barrier_eV": 0.67, "hole_barrier_eV": 0.45, "hse06_band_gap_eV": 1.12, "interface_energy_J_per_m2": 0.44, "interface_energy_with_no_reservoir_J_per_m2": 0.44, "values_are": "means over the cells", "cells_without_a_result": 0, "barrier_standard_error_eV": 0.08, "barrier_standard_error_is": "from the 0.14 eV by which such a contact's cells usually scatter", "chemical_potentials_against_the_elements_eV": {"Si": 0.0, "Au": 0.02, "Bi": 0.02}, "cells": [{"contact_face": "(110)", "contact_strains_percent": [1.7, -4.2], "area_angstrom2": 88.8, "formula": "Au37Bi17Si102", "electron_barrier_eV": 0.65, "hole_barrier_eV": 0.47, "interface_energy_J_per_m2": 0.4, "k_mesh": [4, 2, 1], "largest_force_eV_per_angstrom": 0.067, "relaxation_settled": true, "thickest_mixed_layer_angstrom": 0.0, "contact_atoms": 54, "contact_atoms_over_3.6_angstrom_from_the_semiconductors": 36, "structure_from_the_learned_potential": {"lattice_angstrom": [[7.693, 0.0, 0.0], [0.0, 11.539, 0.0], [1.968, -1.838, 37.164]], "species": ["Au", "Au", "Bi", "Au", "Au", "Au", "Bi", "Bi", "Au", "Bi", "Bi", "Au", "Au", "Au", "Au", "Au", "Au", "Au", "Si", "Si", "Si", "Si", "Si", "Si", "Si", "Si", "Si", "Si", "Si", "Si", "Si", "Si", "Si", "Si", "Si", "Si", "Si", "Si", "Si", "Si", "Si", "Si", "Si", "Si", "Si", "Si", "Si", "Si", "Si", "Si", "Si", "Si", "Si", "Si", "Si", "Si", "Si", "Si", "Si", "Si", "Si", "Si", "Si", "Si", "Si", "Si", "Si", "Si", "Si", "Si", "Si", "Si", "Si", "Si", "Si", "Si", "Si", "Si", "Si", "Si", "Si", "Si", "Si", "Si", "Si", "Si", "Si", "Si", "Si", "Si", "Si", "Si", "Si", "Si", "Si", "Si", "Si", "Si", "Si", "Si", "Si", "Si", "Si", "Si", "Si", "Si", "Si", "Si", "Si", "Si", "Si", "Si", "Si", "Si", "Si", "Si", "Si", "Si", "Si", "Si", "Au", "Au", "Au", "Au", "Au", "Bi", "Bi", "Bi", "Au", "Bi", "Au", "Au", "Au", "Au", "Au", "Au", "Au", "Au", "Bi", "Bi", "Au", "Au", "Bi", "Bi", "Au", "Au", "Au", "Au", "Au", "Au", "Bi", "Bi", "Au", "Au", "Bi", "Bi"], "cartesian_positions_angstrom": [[7.668, 3.745, -15.328], [3.838, 0.368, -15.037], [4.13, 6.929, -14.722], [4.419, 4.049, -14.433], [1.404, 8.156, -14.404], [1.313, 10.927, -14.277], [6.518, 9.532, -14.058], [1.269, 5.46, -13.431], [3.641, 9.642, -13.362], [1.802, 2.074, -13.408], [5.776, 1.787, -13.317], [5.97, 5.799, -12.819], [7.626, 7.759, -11.757], [0.183, 11.565, -11.731], [4.136, 3.845, -11.657], [4.026, 7.622, -11.599], [3.902, 0.125, -11.616], [7.418, 3.786, -11.504], [7.68, 9.652, -10.29], [7.653, 5.851, -10.236], [3.818, 9.636, -10.289], [3.87, 5.719, -10.183], [0.023, 1.842, -10.159], [3.883, 1.996, -10.158], [1.907, 5.775, -8.887], [5.755, 9.634, -8.914], [1.903, 9.625, -8.908], [1.947, 1.932, -8.828], [5.773, 5.781, -8.817], [5.795, 1.906, -8.804], [1.917, 3.868, -7.485], [1.917, 7.705, -7.517], [5.796, 3.849, -7.466], [5.764, 7.728, -7.497], [1.932, 11.528, -7.493], [5.761, 11.514, -7.476], [3.844, -0.007, -6.116], [3.851, 3.85, -6.127], [3.838, 7.697, -6.135], [0.003, -0.006, -6.128], [0.012, 3.847, -6.107], [-0.001, 7.699, -6.135], [3.846, 1.923, -4.76], [3.846, 5.77, -4.76], [3.846, 9.616, -4.76], [0.0, 1.923, -4.76], [0.0, 5.77, -4.76], [0.0, 9.616, -4.76], [5.77, 9.616, -3.4], [5.77, 1.923, -3.4], [5.77, 5.77, -3.4], [1.923, 9.616, -3.4], [1.923, 1.923, -3.4], [1.923, 5.77, -3.4], [5.77, 11.539, -2.04], [5.77, 3.846, -2.04], [5.77, 7.693, -2.04], [1.923, 11.539, -2.04], [1.923, 3.846, -2.04], [1.923, 7.693, -2.04], [0.0, 7.693, -0.68], [0.0, 0.0, -0.68], [0.0, 3.846, -0.68], [3.846, 7.693, -0.68], [3.846, 0.0, -0.68], [3.846, 3.846, -0.68], [0.0, 9.616, 0.68], [0.0, 1.923, 0.68], [0.0, 5.77, 0.68], [3.846, 9.616, 0.68], [3.846, 1.923, 0.68], [3.846, 5.77, 0.68], [1.923, 5.77, 2.04], [1.923, 9.616, 2.04], [1.923, 1.923, 2.04], [5.77, 5.77, 2.04], [5.77, 9.616, 2.04], [5.77, 1.923, 2.04], [1.923, 7.693, 3.4], [1.923, 11.539, 3.4], [1.923, 3.846, 3.4], [5.77, 7.693, 3.4], [5.77, 11.539, 3.4], [5.77, 3.846, 3.4], [3.846, 3.846, 4.76], [3.846, 7.693, 4.76], [3.846, 0.0, 4.76], [0.0, 3.846, 4.76], [0.0, 7.693, 4.76], [0.0, 0.0, 4.76], [3.845, 5.773, 6.128], [3.85, 9.612, 6.126], [3.85, 1.922, 6.127], [7.69, 5.772, 6.124], [7.686, 9.612, 6.124], [7.681, 1.923, 6.118], [1.912, 1.922, 7.466], [5.77, 5.752, 7.492], [1.918, 5.798, 7.489], [1.919, 9.59, 7.477], [5.769, 9.616, 7.501], [5.772, 1.915, 7.503], [1.904, 3.859, 8.808], [1.905, 11.52, 8.802], [5.782, 7.678, 8.845], [5.775, 11.536, 8.883], [5.767, 3.834, 8.877], [1.919, 7.703, 8.901], [0.024, 3.862, 10.224], [3.797, 11.544, 10.188], [0.038, 11.504, 10.233], [3.799, 3.85, 10.196], [7.663, 7.698, 10.27], [3.885, 7.684, 10.234], [0.157, 1.916, 11.519], [3.598, 1.929, 11.523], [7.712, 5.766, 11.62], [3.881, 9.637, 11.556], [-0.004, 9.61, 11.67], [3.829, 5.741, 11.579], [2.005, 9.19, 12.964], [5.728, 10.186, 13.023], [1.945, 5.873, 13.072], [5.753, 5.496, 12.984], [1.884, 1.759, 13.17], [5.746, 1.698, 13.215], [4.785, 7.859, 14.68], [3.123, 11.153, 14.878], [-0.023, 9.166, 14.76], [3.758, 4.491, 15.048], [7.842, 0.475, 14.977], [7.598, 6.3, 14.862], [6.667, 3.699, 15.112], [2.106, 7.695, 15.711], [2.064, 2.302, 15.936], [5.793, 10.617, 16.261], [3.774, 0.528, 17.601], [3.835, 6.22, 17.371], [6.516, 1.935, 17.401], [6.687, 7.652, 17.462], [3.762, 9.133, 17.514], [3.777, 3.413, 17.986], [0.843, 4.768, 17.2], [0.92, 10.497, 17.566], [5.481, 10.538, 19.288], [5.858, 5.045, 18.878], [1.491, 1.678, 18.735], [1.865, 7.605, 18.869], [7.532, 3.324, 20.275], [7.712, 9.076, 20.347], [2.516, 4.647, 20.462], [2.582, 10.714, 20.574], [7.497, 0.386, 20.727], [7.775, 6.302, 20.521], [4.609, 7.687, 20.234], [4.703, 1.83, 20.362]]}, "structure_relaxed_in_r2scan": {"lattice_angstrom": [[7.693, 0.0, 0.0], [0.0, 11.539, 0.0], [2.071, -2.03, 37.278]], "species": ["Au", "Au", "Bi", "Au", "Au", "Au", "Bi", "Bi", "Au", "Bi", "Bi", "Au", "Au", "Au", "Au", "Au", "Au", "Au", "Si", "Si", "Si", "Si", "Si", "Si", "Si", "Si", "Si", "Si", "Si", "Si", "Si", "Si", "Si", "Si", "Si", "Si", "Si", "Si", "Si", "Si", "Si", "Si", "Si", "Si", "Si", "Si", "Si", "Si", "Si", "Si", "Si", "Si", "Si", "Si", "Si", "Si", "Si", "Si", "Si", "Si", "Si", "Si", "Si", "Si", "Si", "Si", "Si", "Si", "Si", "Si", "Si", "Si", "Si", "Si", "Si", "Si", "Si", "Si", "Si", "Si", "Si", "Si", "Si", "Si", "Si", "Si", "Si", "Si", "Si", "Si", "Si", "Si", "Si", "Si", "Si", "Si", "Si", "Si", "Si", "Si", "Si", "Si", "Si", "Si", "Si", "Si", "Si", "Si", "Si", "Si", "Si", "Si", "Si", "Si", "Si", "Si", "Si", "Si", "Si", "Si", "Au", "Au", "Au", "Au", "Au", "Bi", "Bi", "Bi", "Au", "Bi", "Au", "Au", "Au", "Au", "Au", "Au", "Au", "Au", "Bi", "Bi", "Au", "Au", "Bi", "Bi", "Au", "Au", "Au", "Au", "Au", "Au", "Bi", "Bi", "Au", "Au", "Bi", "Bi"], "cartesian_positions_angstrom": [[7.23, 4.08, -15.272], [3.863, 0.431, -15.027], [4.117, 6.96, -14.888], [4.171, 4.063, -14.449], [1.495, 8.193, -14.456], [1.381, 11.044, -14.175], [6.702, 9.52, -13.765], [1.179, 5.542, -13.442], [3.724, 9.628, -13.441], [2.325, 2.109, -13.199], [5.977, 1.929, -13.54], [5.898, 5.761, -12.959], [7.543, 7.669, -11.688], [-0.086, 11.547, -11.688], [4.206, 3.871, -11.588], [4.139, 7.624, -11.628], [3.703, 0.063, -11.58], [7.426, 3.79, -11.517], [7.665, 9.594, -10.278], [7.706, 5.794, -10.177], [3.853, 9.589, -10.268], [3.932, 5.768, -10.153], [-0.01, 1.852, -10.169], [3.84, 1.964, -10.162], [1.961, 5.76, -8.874], [5.764, 9.608, -8.892], [1.916, 9.602, -8.93], [1.912, 1.936, -8.832], [5.813, 5.771, -8.783], [5.772, 1.913, -8.82], [1.926, 3.858, -7.479], [1.926, 7.698, -7.519], [5.782, 3.837, -7.458], [5.781, 7.717, -7.475], [1.928, 11.512, -7.518], [5.757, 11.511, -7.491], [3.838, -0.008, -6.128], [3.85, 3.845, -6.116], [3.844, 7.698, -6.132], [0.003, -0.005, -6.139], [0.009, 3.845, -6.109], [0.013, 7.698, -6.126], [3.846, 1.923, -4.76], [3.846, 5.77, -4.76], [3.846, 9.616, -4.76], [0.0, 1.923, -4.76], [0.0, 5.77, -4.76], [0.0, 9.616, -4.76], [5.77, 9.616, -3.4], [5.77, 1.923, -3.4], [5.77, 5.77, -3.4], [1.923, 9.616, -3.4], [1.923, 1.923, -3.4], [1.923, 5.77, -3.4], [5.77, 11.539, -2.04], [5.77, 3.846, -2.04], [5.77, 7.693, -2.04], [1.923, 11.539, -2.04], [1.923, 3.846, -2.04], [1.923, 7.693, -2.04], [0.0, 7.693, -0.68], [0.0, 0.0, -0.68], [0.0, 3.846, -0.68], [3.846, 7.693, -0.68], [3.846, 0.0, -0.68], [3.846, 3.846, -0.68], [0.0, 9.616, 0.68], [0.0, 1.923, 0.68], [0.0, 5.77, 0.68], [3.846, 9.616, 0.68], [3.846, 1.923, 0.68], [3.846, 5.77, 0.68], [1.923, 5.77, 2.04], [1.923, 9.616, 2.04], [1.923, 1.923, 2.04], [5.77, 5.77, 2.04], [5.77, 9.616, 2.04], [5.77, 1.923, 2.04], [1.923, 7.693, 3.4], [1.923, 11.539, 3.4], [1.923, 3.846, 3.4], [5.77, 7.693, 3.4], [5.77, 11.539, 3.4], [5.77, 3.846, 3.4], [3.846, 3.846, 4.76], [3.846, 7.693, 4.76], [3.846, 0.0, 4.76], [0.0, 3.846, 4.76], [0.0, 7.693, 4.76], [0.0, 0.0, 4.76], [3.855, 5.77, 6.125], [3.862, 9.615, 6.125], [3.86, 1.924, 6.123], [7.693, 5.769, 6.12], [7.687, 9.618, 6.128], [7.688, 1.925, 6.116], [1.924, 1.934, 7.456], [5.78, 5.756, 7.497], [1.924, 5.792, 7.475], [1.932, 9.6, 7.468], [5.774, 9.63, 7.516], [5.781, 1.921, 7.502], [1.921, 3.862, 8.806], [1.929, 11.539, 8.782], [5.785, 7.682, 8.844], [5.773, 11.562, 8.898], [5.779, 3.833, 8.878], [1.935, 7.698, 8.861], [0.043, 3.859, 10.222], [3.79, 11.586, 10.205], [0.069, 11.528, 10.205], [3.816, 3.866, 10.197], [7.696, 7.697, 10.231], [3.876, 7.696, 10.21], [0.189, 1.915, 11.527], [3.579, 1.974, 11.551], [7.764, 5.776, 11.59], [3.828, 9.645, 11.519], [0.046, 9.618, 11.589], [3.841, 5.767, 11.572], [1.979, 9.201, 12.956], [5.749, 10.0, 12.912], [1.971, 5.855, 13.055], [5.799, 5.524, 12.941], [1.877, 1.956, 13.238], [5.804, 1.539, 13.291], [4.895, 7.828, 14.698], [3.167, 11.041, 15.04], [-0.071, 9.143, 14.75], [3.811, 4.463, 15.113], [7.983, 0.421, 15.046], [7.64, 6.274, 14.897], [6.709, 3.635, 15.001], [2.174, 7.742, 15.534], [2.124, 2.302, 15.962], [5.902, 10.66, 16.382], [3.829, 0.571, 17.681], [3.539, 6.142, 17.383], [6.452, 1.973, 17.41], [6.788, 7.681, 17.46], [3.886, 9.03, 17.44], [3.745, 3.461, 18.135], [0.706, 4.694, 17.249], [1.003, 10.605, 17.66], [5.201, 10.395, 19.491], [5.796, 5.242, 18.851], [1.475, 1.705, 18.763], [1.87, 7.753, 18.9], [7.262, 3.244, 20.142], [7.683, 9.156, 20.311], [2.295, 4.537, 20.599], [2.452, 10.735, 20.969], [7.351, 0.398, 20.623], [7.819, 6.436, 20.639], [4.533, 7.609, 20.22], [4.526, 1.709, 20.417]]}}, {"contact_face": "(100)", "contact_strains_percent": [-4.2, -4.2], "area_angstrom2": 59.2, "formula": "Au31Bi15Si76", "electron_barrier_eV": 0.64, "hole_barrier_eV": 0.47, "interface_energy_J_per_m2": 0.36, "k_mesh": [4, 4, 1], "largest_force_eV_per_angstrom": 0.071, "relaxation_settled": true, "thickest_mixed_layer_angstrom": 0.0, "contact_atoms": 46, "contact_atoms_over_3.6_angstrom_from_the_semiconductors": 33, "structure_from_the_learned_potential": {"lattice_angstrom": [[7.693, 0.0, 0.0], [0.0, 7.693, 0.0], [-0.47, -3.001, 43.559]], "species": ["Bi", "Bi", "Au", "Au", "Au", "Bi", "Bi", "Au", "Bi", "Au", "Au", "Au", "Au", "Si", "Si", "Si", "Si", "Si", "Si", "Si", "Si", "Si", "Si", "Si", "Si", "Si", "Si", "Si", "Si", "Si", "Si", "Si", "Si", "Si", "Si", "Si", "Si", "Si", "Si", "Si", "Si", "Si", "Si", "Si", "Si", "Si", "Si", "Si", "Si", "Si", "Si", "Si", "Si", "Si", "Si", "Si", "Si", "Si", "Si", "Si", "Si", "Si", "Si", "Si", "Si", "Si", "Si", "Si", "Si", "Si", "Si", "Si", "Si", "Si", "Si", "Si", "Si", "Si", "Si", "Si", "Si", "Si", "Si", "Si", "Si", "Si", "Si", "Si", "Si", "Au", "Au", "Au", "Au", "Au", "Bi", "Bi", "Au", "Bi", "Bi", "Au", "Au", "Au", "Au", "Au", "Bi", "Bi", "Au", "Au", "Au", "Au", "Bi", "Bi", "Au", "Au", "Au", "Au", "Bi", "Bi", "Au", "Au", "Au", "Au"], "cartesian_positions_angstrom": [[6.981, 6.911, -17.11], [3.405, 2.781, -17.233], [5.903, 3.758, -16.09], [2.423, 7.854, -16.019], [1.172, 4.103, -15.86], [7.658, 1.555, -14.948], [3.683, 5.424, -14.993], [3.909, 1.85, -14.406], [7.174, 5.668, -14.117], [1.981, 0.247, -13.107], [5.726, 3.412, -12.982], [5.782, 0.434, -12.926], [1.958, 3.999, -13.089], [0.103, 7.725, -11.598], [3.829, 0.019, -11.576], [7.73, 3.824, -11.602], [3.801, 3.803, -11.573], [7.708, 5.771, -10.258], [3.862, 5.76, -10.253], [7.714, 1.926, -10.2], [3.817, 1.91, -10.181], [1.934, 5.767, -8.874], [5.785, 5.783, -8.876], [5.771, 1.93, -8.854], [1.916, 1.928, -8.808], [1.922, 7.68, -7.484], [5.778, 3.859, -7.5], [1.926, 3.861, -7.477], [5.772, 0.004, -7.494], [3.857, 3.851, -6.126], [3.849, -0.003, -6.126], [-0.0, 3.852, -6.122], [-0.001, -0.004, -6.123], [3.846, 5.77, -4.76], [3.846, 1.923, -4.76], [0.0, 5.77, -4.76], [0.0, 1.923, -4.76], [5.77, 1.923, -3.4], [5.77, 5.77, -3.4], [1.923, 1.923, -3.4], [1.923, 5.77, -3.4], [5.77, 3.846, -2.04], [5.77, 7.693, -2.04], [1.923, 3.846, -2.04], [1.923, 7.693, -2.04], [0.0, 0.0, -0.68], [0.0, 3.846, -0.68], [3.846, 0.0, -0.68], [3.846, 3.846, -0.68], [0.0, 1.923, 0.68], [0.0, 5.77, 0.68], [3.846, 1.923, 0.68], [3.846, 5.77, 0.68], [1.923, 5.77, 2.04], [1.923, 1.923, 2.04], [5.77, 5.77, 2.04], [5.77, 1.923, 2.04], [1.923, 7.693, 3.4], [1.923, 3.846, 3.4], [5.77, 7.693, 3.4], [5.77, 3.846, 3.4], [3.846, 3.846, 4.76], [3.846, 0.0, 4.76], [0.0, 3.846, 4.76], [0.0, 0.0, 4.76], [3.85, 5.771, 6.125], [3.842, 1.921, 6.128], [7.694, 5.771, 6.12], [7.689, 1.92, 6.122], [5.768, 1.914, 7.49], [1.922, 5.768, 7.48], [5.776, 5.768, 7.488], [1.914, 1.914, 7.489], [5.776, 3.842, 8.846], [1.917, 3.846, 8.838], [5.768, -0.007, 8.864], [1.914, 7.681, 8.856], [3.836, 7.68, 10.218], [3.842, 3.846, 10.184], [7.698, 3.841, 10.217], [7.691, 7.684, 10.239], [3.877, 1.933, 11.551], [3.816, 5.746, 11.58], [7.657, 5.751, 11.611], [0.054, 1.927, 11.597], [1.887, 5.712, 12.951], [5.804, 1.941, 12.901], [1.988, 1.955, 12.959], [5.724, 5.719, 12.962], [1.946, 3.851, 14.448], [2.153, 7.675, 14.322], [5.461, 3.806, 14.388], [5.539, 0.008, 14.309], [1.464, 3.015, 17.123], [3.945, 1.883, 16.024], [4.42, 5.876, 16.163], [1.516, 5.829, 16.352], [7.616, 0.688, 16.297], [6.506, 3.966, 17.716], [7.596, 6.708, 18.635], [5.605, 0.937, 18.549], [3.766, 2.894, 18.949], [2.074, 5.029, 19.073], [2.776, 7.754, 18.242], [0.69, 1.768, 19.812], [4.747, 6.057, 19.891], [3.501, 0.885, 21.033], [1.4, 6.8, 21.237], [7.345, 4.703, 20.676], [5.688, 2.537, 21.116], [2.758, 3.86, 21.757], [6.561, 7.662, 22.411], [3.602, 6.536, 23.064], [1.793, 0.886, 23.47], [7.841, 3.053, 22.98], [5.622, 4.709, 23.028], [4.45, 2.034, 24.13], [0.846, 5.545, 24.368], [7.158, 1.18, 25.136], [5.708, 6.568, 25.288], [3.761, 4.609, 25.326], [1.677, 2.822, 25.61]]}, "structure_relaxed_in_r2scan": {"lattice_angstrom": [[7.693, 0.0, 0.0], [0.0, 7.693, 0.0], [-0.453, -3.165, 43.704]], "species": ["Bi", "Bi", "Au", "Au", "Au", "Bi", "Bi", "Au", "Bi", "Au", "Au", "Au", "Au", "Si", "Si", "Si", "Si", "Si", "Si", "Si", "Si", "Si", "Si", "Si", "Si", "Si", "Si", "Si", "Si", "Si", "Si", "Si", "Si", "Si", "Si", "Si", "Si", "Si", "Si", "Si", "Si", "Si", "Si", "Si", "Si", "Si", "Si", "Si", "Si", "Si", "Si", "Si", "Si", "Si", "Si", "Si", "Si", "Si", "Si", "Si", "Si", "Si", "Si", "Si", "Si", "Si", "Si", "Si", "Si", "Si", "Si", "Si", "Si", "Si", "Si", "Si", "Si", "Si", "Si", "Si", "Si", "Si", "Si", "Si", "Si", "Si", "Si", "Si", "Si", "Au", "Au", "Au", "Au", "Au", "Bi", "Bi", "Au", "Bi", "Bi", "Au", "Au", "Au", "Au", "Au", "Bi", "Bi", "Au", "Au", "Au", "Au", "Bi", "Bi", "Au", "Au", "Au", "Au", "Bi", "Bi", "Au", "Au", "Au", "Au"], "cartesian_positions_angstrom": [[7.056, 7.158, -17.069], [3.402, 2.778, -17.044], [5.944, 3.968, -16.2], [2.364, 7.796, -15.965], [1.208, 4.28, -15.961], [7.671, 1.764, -14.953], [3.721, 5.526, -14.925], [3.928, 1.782, -14.391], [7.18, 5.62, -14.094], [1.944, 0.205, -13.089], [5.719, 3.362, -12.973], [5.784, 0.391, -12.886], [1.96, 3.982, -13.107], [0.092, 7.698, -11.581], [3.804, -0.015, -11.576], [7.732, 3.818, -11.616], [3.794, 3.776, -11.58], [7.705, 5.75, -10.253], [3.856, 5.732, -10.259], [7.706, 1.915, -10.214], [3.802, 1.884, -10.19], [1.932, 5.747, -8.877], [5.777, 5.766, -8.883], [5.761, 1.92, -8.869], [1.908, 1.919, -8.812], [1.914, 7.666, -7.491], [5.775, 3.846, -7.505], [1.925, 3.85, -7.476], [5.769, -0.007, -7.506], [3.856, 3.848, -6.127], [3.846, -0.004, -6.132], [-0.004, 3.85, -6.124], [-0.007, -0.007, -6.127], [3.846, 5.77, -4.76], [3.846, 1.923, -4.76], [0.0, 5.77, -4.76], [0.0, 1.923, -4.76], [5.77, 1.923, -3.4], [5.77, 5.77, -3.4], [1.923, 1.923, -3.4], [1.923, 5.77, -3.4], [5.77, 3.846, -2.04], [5.77, 7.693, -2.04], [1.923, 3.846, -2.04], [1.923, 7.693, -2.04], [0.0, 0.0, -0.68], [0.0, 3.846, -0.68], [3.846, 0.0, -0.68], [3.846, 3.846, -0.68], [0.0, 1.923, 0.68], [0.0, 5.77, 0.68], [3.846, 1.923, 0.68], [3.846, 5.77, 0.68], [1.923, 5.77, 2.04], [1.923, 1.923, 2.04], [5.77, 5.77, 2.04], [5.77, 1.923, 2.04], [1.923, 7.693, 3.4], [1.923, 3.846, 3.4], [5.77, 7.693, 3.4], [5.77, 3.846, 3.4], [3.846, 3.846, 4.76], [3.846, 0.0, 4.76], [0.0, 3.846, 4.76], [0.0, 0.0, 4.76], [3.85, 5.774, 6.122], [3.84, 1.921, 6.124], [7.687, 5.774, 6.12], [7.687, 1.92, 6.122], [5.764, 1.916, 7.486], [1.919, 5.786, 7.47], [5.77, 5.778, 7.493], [1.914, 1.916, 7.486], [5.765, 3.844, 8.837], [1.915, 3.862, 8.814], [5.76, 0.005, 8.871], [1.906, 7.689, 8.863], [3.827, 7.69, 10.228], [3.826, 3.853, 10.172], [7.699, 3.859, 10.183], [7.681, 7.698, 10.244], [3.822, 1.952, 11.552], [3.814, 5.746, 11.57], [7.658, 5.752, 11.587], [0.043, 1.964, 11.569], [1.887, 5.697, 12.918], [5.775, 2.024, 12.83], [1.942, 1.964, 12.976], [5.726, 5.692, 12.939], [1.955, 3.882, 14.46], [1.961, 7.654, 14.315], [5.556, 3.798, 14.441], [5.724, 0.087, 14.183], [1.35, 3.162, 17.187], [3.605, 1.829, 16.062], [4.632, 6.079, 16.133], [1.704, 5.847, 16.422], [7.558, 0.595, 16.412], [6.249, 3.597, 17.402], [7.733, 6.796, 18.809], [5.632, 0.932, 18.755], [3.617, 2.739, 19.04], [1.991, 4.984, 19.35], [2.739, 7.703, 18.268], [0.732, 1.94, 19.968], [4.867, 5.8, 19.374], [3.782, 0.595, 21.03], [1.367, 7.006, 21.407], [7.244, 4.948, 20.915], [5.635, 2.682, 21.148], [2.862, 3.833, 21.897], [6.39, 7.692, 22.471], [3.552, 6.481, 23.186], [2.121, 1.121, 23.427], [7.845, 2.989, 22.912], [5.608, 4.63, 23.231], [4.612, 1.934, 24.718], [0.896, 5.495, 24.418], [7.47, 0.932, 25.051], [5.722, 6.55, 25.391], [3.745, 4.636, 25.479], [1.646, 2.852, 25.617]]}}, {"contact_face": "(110)", "contact_strains_percent": [1.7, -4.2], "area_angstrom2": 88.8, "formula": "Au36Bi16Si108", "electron_barrier_eV": 0.72, "hole_barrier_eV": 0.4, "interface_energy_J_per_m2": 0.55, "k_mesh": [6, 2, 1], "largest_force_eV_per_angstrom": 0.066, "relaxation_settled": true, "thickest_mixed_layer_angstrom": 0.0, "contact_atoms": 52, "contact_atoms_over_3.6_angstrom_from_the_semiconductors": 32, "structure_from_the_learned_potential": {"lattice_angstrom": [[3.846, 3.846, 0.0], [-11.539, 11.539, 0.0], [-5.407, 3.567, 37.865]], "species": ["Au", "Au", "Au", "Au", "Bi", "Bi", "Bi", "Bi", "Au", "Au", "Au", "Au", "Au", "Au", "Au", "Au", "Si", "Si", "Si", "Si", "Si", "Si", "Si", "Si", "Si", "Si", "Si", "Si", "Si", "Si", "Si", "Si", "Si", "Si", "Si", "Si", "Si", "Si", "Si", "Si", "Si", "Si", "Si", "Si", "Si", "Si", "Si", "Si", "Si", "Si", "Si", "Si", "Si", "Si", "Si", "Si", "Si", "Si", "Si", "Si", "Si", "Si", "Si", "Si", "Si", "Si", "Si", "Si", "Si", "Si", "Si", "Si", "Si", "Si", "Si", "Si", "Si", "Si", "Si", "Si", "Si", "Si", "Si", "Si", "Si", "Si", "Si", "Si", "Si", "Si", "Si", "Si", "Si", "Si", "Si", "Si", "Si", "Si", "Si", "Si", "Si", "Si", "Si", "Si", "Si", "Si", "Si", "Si", "Si", "Si", "Si", "Si", "Si", "Si", "Si", "Si", "Si", "Si", "Si", "Si", "Si", "Si", "Si", "Si", "Au", "Au", "Au", "Au", "Au", "Bi", "Bi", "Bi", "Au", "Bi", "Au", "Au", "Au", "Au", "Au", "Au", "Au", "Au", "Au", "Au", "Bi", "Bi", "Bi", "Bi", "Au", "Au", "Au", "Au", "Au", "Au", "Au", "Au", "Bi", "Bi", "Bi", "Bi"], "cartesian_positions_angstrom": [[-1.63, 5.782, -17.409], [-0.972, 1.091, -17.358], [-2.803, 10.558, -17.21], [-6.967, 9.482, -16.905], [-6.994, 12.29, -16.638], [-3.911, 7.947, -16.186], [-4.216, 4.322, -16.223], [-10.018, 12.107, -15.956], [-1.266, 3.516, -15.803], [1.692, 3.308, -15.373], [-4.36, 11.623, -15.187], [-1.767, 5.884, -14.458], [-2.159, 9.741, -14.399], [-9.683, 9.959, -14.142], [-5.98, 9.579, -14.283], [1.951, 5.523, -13.909], [-1.866, 3.901, -13.046], [1.924, 3.121, -12.937], [-1.911, 7.779, -12.993], [-5.714, 11.647, -12.967], [-9.644, 12.039, -12.811], [-5.81, 7.699, -12.832], [0.025, 3.776, -11.648], [-3.805, 3.887, -11.665], [3.795, 3.818, -11.588], [-7.666, 11.604, -11.593], [-3.815, 7.711, -11.585], [-3.874, 11.556, -11.497], [0.041, 5.762, -10.311], [-0.089, 1.904, -10.212], [-7.697, 9.67, -10.206], [-3.824, 5.772, -10.235], [-7.635, 13.479, -10.17], [-3.846, 9.611, -10.181], [1.901, 1.917, -8.888], [-1.883, 5.765, -8.903], [-1.901, 9.617, -8.857], [1.881, 5.775, -8.836], [-5.773, 9.625, -8.836], [-9.587, 9.642, -8.804], [1.901, 3.837, -7.499], [-1.905, 7.682, -7.509], [-1.926, 3.862, -7.496], [-5.764, 7.692, -7.485], [-5.755, 11.545, -7.47], [-9.617, 11.568, -7.47], [-7.681, 7.69, -6.115], [-7.688, 11.546, -6.118], [-3.844, 3.85, -6.126], [-3.832, 7.691, -6.133], [-11.554, 11.541, -6.128], [-0.008, 3.843, -6.123], [-7.693, 9.616, -4.76], [-7.693, 13.462, -4.76], [-3.846, 5.77, -4.76], [-3.846, 9.616, -4.76], [0.0, 1.923, -4.76], [0.0, 5.77, -4.76], [-5.77, 5.77, -3.4], [-5.77, 9.616, -3.4], [-1.923, 1.923, -3.4], [-1.923, 5.77, -3.4], [-9.616, 9.616, -3.4], [-9.616, 13.462, -3.4], [-5.77, 7.693, -2.04], [-5.77, 11.539, -2.04], [-1.923, 3.846, -2.04], [-1.923, 7.693, -2.04], [-9.616, 11.539, -2.04], [1.923, 3.846, -2.04], [-3.846, 3.846, -0.68], [-3.846, 7.693, -0.68], [-11.539, 11.539, -0.68], [0.0, 3.846, -0.68], [-7.693, 7.693, -0.68], [-7.693, 11.539, -0.68], [-3.846, 5.77, 0.68], [-3.846, 9.616, 0.68], [0.0, 1.923, 0.68], [0.0, 5.77, 0.68], [-7.693, 9.616, 0.68], [-7.693, 13.462, 0.68], [-1.923, 1.923, 2.04], [-1.923, 5.77, 2.04], [-9.616, 9.616, 2.04], [-9.616, 13.462, 2.04], [-5.77, 5.77, 2.04], [-5.77, 9.616, 2.04], [-1.923, 3.846, 3.4], [-1.923, 7.693, 3.4], [-9.616, 11.539, 3.4], [1.923, 3.846, 3.4], [-5.77, 7.693, 3.4], [-5.77, 11.539, 3.4], [-11.539, 11.539, 4.76], [0.0, 3.846, 4.76], [-7.693, 7.693, 4.76], [-7.693, 11.539, 4.76], [-3.846, 3.846, 4.76], [-3.846, 7.693, 4.76], [-0.023, 1.929, 6.167], [-0.012, 5.77, 6.069], [-7.696, 9.614, 6.142], [-7.635, 13.474, 6.106], [-3.824, 5.762, 6.161], [-3.901, 9.607, 6.106], [-1.984, 9.555, 7.429], [-9.545, 13.49, 7.436], [-5.791, 9.612, 7.528], [1.813, 5.778, 7.505], [-1.831, 5.775, 7.519], [-5.753, 13.471, 7.542], [-5.799, 7.602, 8.791], [-9.518, 11.614, 8.845], [-1.957, 3.852, 8.885], [-1.891, 7.697, 8.894], [1.906, 3.844, 8.85], [-5.788, 11.536, 8.93], [0.043, 0.558, 9.999], [-3.877, 7.103, 10.043], [0.041, 3.008, 10.043], [-3.894, 4.645, 10.225], [-3.825, 11.382, 10.212], [-7.685, 11.71, 10.361], [-3.904, 9.2, 11.289], [-7.677, 14.01, 11.406], [-1.674, 3.918, 11.472], [-7.704, 9.511, 11.527], [-0.409, 7.845, 12.536], [-4.731, 7.085, 13.122], [0.679, 1.164, 13.053], [0.822, 4.824, 12.869], [-7.74, 11.813, 13.024], [-4.644, 10.974, 13.387], [-2.171, 5.842, 13.553], [-5.844, 13.744, 13.724], [3.02, 2.793, 14.36], [-1.315, 3.275, 14.279], [-2.401, 8.498, 14.373], [-7.035, 9.606, 14.657], [1.015, 3.58, 16.135], [-4.685, 9.029, 16.053], [3.315, 5.116, 16.092], [-2.703, 10.903, 15.842], [-3.636, 6.046, 16.392], [-9.171, 11.857, 15.914], [-5.848, 12.198, 16.434], [-0.042, 6.45, 15.606], [-8.041, 14.295, 17.558], [-2.277, 8.49, 17.423], [-1.526, 3.837, 17.2], [-7.091, 9.314, 17.596], [-5.703, 13.865, 19.075], [0.134, 8.084, 18.915], [-7.528, 11.837, 19.021], [-1.735, 6.112, 18.982], [1.177, 5.229, 18.678], [-4.423, 10.394, 18.821], [-4.914, 7.124, 19.695], [0.995, 1.557, 18.773]]}, "structure_relaxed_in_r2scan": {"lattice_angstrom": [[3.846, 3.846, 0.0], [-11.539, 11.539, 0.0], [-5.396, 3.483, 37.848]], "species": ["Au", "Au", "Au", "Au", "Bi", "Bi", "Bi", "Bi", "Au", "Au", "Au", "Au", "Au", "Au", "Au", "Au", "Si", "Si", "Si", "Si", "Si", "Si", "Si", "Si", "Si", "Si", "Si", "Si", "Si", "Si", "Si", "Si", "Si", "Si", "Si", "Si", "Si", "Si", "Si", "Si", "Si", "Si", "Si", "Si", "Si", "Si", "Si", "Si", "Si", "Si", "Si", "Si", "Si", "Si", "Si", "Si", "Si", "Si", "Si", "Si", "Si", "Si", "Si", "Si", "Si", "Si", "Si", "Si", "Si", "Si", "Si", "Si", "Si", "Si", "Si", "Si", "Si", "Si", "Si", "Si", "Si", "Si", "Si", "Si", "Si", "Si", "Si", "Si", "Si", "Si", "Si", "Si", "Si", "Si", "Si", "Si", "Si", "Si", "Si", "Si", "Si", "Si", "Si", "Si", "Si", "Si", "Si", "Si", "Si", "Si", "Si", "Si", "Si", "Si", "Si", "Si", "Si", "Si", "Si", "Si", "Si", "Si", "Si", "Si", "Au", "Au", "Au", "Au", "Au", "Bi", "Bi", "Bi", "Au", "Bi", "Au", "Au", "Au", "Au", "Au", "Au", "Au", "Au", "Au", "Au", "Bi", "Bi", "Bi", "Bi", "Au", "Au", "Au", "Au", "Au", "Au", "Au", "Au", "Bi", "Bi", "Bi", "Bi"], "cartesian_positions_angstrom": [[-1.744, 5.771, -17.385], [-0.999, 1.123, -17.437], [-2.88, 10.529, -17.197], [-7.071, 9.5, -16.849], [-6.987, 12.32, -16.589], [-3.879, 7.864, -16.237], [-4.274, 4.204, -16.0], [-10.065, 12.107, -16.021], [-1.264, 3.487, -15.822], [1.669, 3.31, -15.423], [-4.363, 11.587, -15.112], [-1.693, 5.856, -14.416], [-2.25, 9.758, -14.362], [-9.599, 9.982, -14.109], [-6.06, 9.581, -14.223], [1.918, 5.516, -13.916], [-1.864, 3.877, -13.002], [1.932, 3.093, -12.975], [-1.905, 7.773, -12.971], [-5.717, 11.642, -12.914], [-9.63, 12.022, -12.756], [-5.81, 7.699, -12.792], [0.048, 3.766, -11.644], [-3.802, 3.878, -11.643], [3.781, 3.81, -11.588], [-7.663, 11.607, -11.55], [-3.813, 7.708, -11.578], [-3.872, 11.558, -11.468], [0.045, 5.748, -10.307], [-0.088, 1.894, -10.216], [-7.693, 9.671, -10.183], [-3.822, 5.767, -10.227], [-7.635, 13.492, -10.157], [-3.839, 9.607, -10.168], [1.898, 1.913, -8.89], [-1.876, 5.758, -8.901], [-1.894, 9.618, -8.846], [1.886, 5.776, -8.834], [-5.769, 9.62, -8.827], [-9.589, 9.645, -8.791], [1.901, 3.833, -7.504], [-1.9, 7.677, -7.508], [-1.924, 3.859, -7.494], [-5.764, 7.69, -7.476], [-5.754, 11.546, -7.468], [-9.616, 11.572, -7.465], [-7.684, 7.69, -6.112], [-7.688, 11.546, -6.116], [-3.84, 3.851, -6.125], [-3.828, 7.691, -6.133], [-11.556, 11.541, -6.129], [-0.005, 3.843, -6.124], [-7.693, 9.616, -4.76], [-7.693, 13.462, -4.76], [-3.846, 5.77, -4.76], [-3.846, 9.616, -4.76], [0.0, 1.923, -4.76], [0.0, 5.77, -4.76], [-5.77, 5.77, -3.4], [-5.77, 9.616, -3.4], [-1.923, 1.923, -3.4], [-1.923, 5.77, -3.4], [-9.616, 9.616, -3.4], [-9.616, 13.462, -3.4], [-5.77, 7.693, -2.04], [-5.77, 11.539, -2.04], [-1.923, 3.846, -2.04], [-1.923, 7.693, -2.04], [-9.616, 11.539, -2.04], [1.923, 3.846, -2.04], [-3.846, 3.846, -0.68], [-3.846, 7.693, -0.68], [-11.539, 11.539, -0.68], [0.0, 3.846, -0.68], [-7.693, 7.693, -0.68], [-7.693, 11.539, -0.68], [-3.846, 5.77, 0.68], [-3.846, 9.616, 0.68], [0.0, 1.923, 0.68], [0.0, 5.77, 0.68], [-7.693, 9.616, 0.68], [-7.693, 13.462, 0.68], [-1.923, 1.923, 2.04], [-1.923, 5.77, 2.04], [-9.616, 9.616, 2.04], [-9.616, 13.462, 2.04], [-5.77, 5.77, 2.04], [-5.77, 9.616, 2.04], [-1.923, 3.846, 3.4], [-1.923, 7.693, 3.4], [-9.616, 11.539, 3.4], [1.923, 3.846, 3.4], [-5.77, 7.693, 3.4], [-5.77, 11.539, 3.4], [-11.539, 11.539, 4.76], [0.0, 3.846, 4.76], [-7.693, 7.693, 4.76], [-7.693, 11.539, 4.76], [-3.846, 3.846, 4.76], [-3.846, 7.693, 4.76], [-0.012, 1.926, 6.17], [-0.01, 5.77, 6.069], [-7.701, 9.615, 6.142], [-7.636, 13.475, 6.106], [-3.831, 5.762, 6.156], [-3.904, 9.612, 6.095], [-1.99, 9.573, 7.414], [-9.537, 13.491, 7.445], [-5.79, 9.626, 7.517], [1.822, 5.773, 7.491], [-1.843, 5.775, 7.501], [-5.757, 13.483, 7.543], [-5.796, 7.623, 8.773], [-9.517, 11.617, 8.857], [-1.947, 3.846, 8.858], [-1.906, 7.709, 8.859], [1.902, 3.852, 8.847], [-5.795, 11.544, 8.916], [0.04, 0.577, 10.006], [-3.882, 7.058, 10.0], [0.025, 3.042, 10.062], [-3.889, 4.608, 10.15], [-3.822, 11.428, 10.176], [-7.673, 11.692, 10.355], [-3.744, 9.216, 11.183], [-7.646, 14.008, 11.41], [-1.808, 3.76, 11.494], [-7.709, 9.505, 11.561], [-0.514, 7.966, 12.492], [-4.678, 7.016, 12.968], [0.668, 1.135, 13.046], [0.735, 4.788, 12.708], [-7.627, 11.822, 12.998], [-4.549, 10.984, 13.33], [-2.044, 5.864, 13.507], [-5.767, 13.799, 13.735], [3.074, 2.706, 14.383], [-1.325, 3.245, 14.273], [-2.463, 8.526, 14.393], [-6.941, 9.668, 14.674], [1.014, 3.624, 15.974], [-4.663, 9.058, 16.205], [3.353, 5.077, 16.04], [-2.689, 10.935, 15.818], [-3.607, 6.04, 16.352], [-9.21, 11.895, 16.008], [-5.832, 12.213, 16.409], [-0.007, 6.566, 15.627], [-8.167, 14.285, 17.598], [-2.183, 8.493, 17.409], [-1.46, 3.825, 17.156], [-7.11, 9.24, 17.62], [-5.72, 14.048, 18.911], [0.21, 7.906, 18.893], [-7.327, 11.816, 19.09], [-1.811, 6.066, 18.969], [1.093, 4.986, 18.665], [-4.558, 10.479, 18.986], [-4.97, 7.134, 19.64], [0.925, 1.573, 18.85]]}}], "run_times": ["structure search with the learned potential PET-MAD, 3 runs (122 to 160 atoms): 543 to 1,331 s each on 16 vCPUs (AMD EPYC).", "r²SCAN relaxation in our DFT code, 3 runs (122 to 160 atoms): 244 to 417 s each on 16 vCPUs (AMD EPYC).", "r²SCAN single point in our DFT code (156 atoms): 381 s on 16 vCPUs (AMD EPYC).", "r²SCAN single point in our DFT code, 2 runs (122 to 160 atoms): 118 to 168 s each on 16 vCPUs (AMD EPYC)."]}